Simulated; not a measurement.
{"formula": "Ca2MnS3", "space_group": "Pnma", "property": "altermagnetism and spin splitting", "method": {"name": "r²SCAN", "program": "dft", "known_error": "Its classing of a given order agreed with a second analysis for all 137 antiferromagnets in our tests, so it is as sure as the calculated order and structure."}, "notes": ["The remaining notes are on the crystal's structure and ground state.", "r²SCAN can choose the wrong magnetic order, or give one to a crystal that really has none."], "caution": "The crystal's structure or ground state is in some doubt; see the notes after the results.", "structure": {"cell": {"a": 8.354, "b": 3.895, "c": 15.954}, "sites": [["Ca", "4c", 0.1035, 0.25, 0.2201], ["Ca", "4c", 0.2041, 0.25, 0.9493], ["Mn", "4c", 0.0978, 0.25, 0.6215], ["S", "4c", 0.0579, 0.25, 0.4018], ["S", "4c", 0.1545, 0.25, 0.7693], ["S", "4c", 0.3652, 0.25, 0.5716]], "relaxed_in": "r²SCAN", "starting_structure": "a calculated one from the Alexandria database"}, "values": {"is_altermagnet": false, "largest_spin_moment_within_a_sphere_μB": 4.05, "best_other_order_less_best_altermagnet_meV_per_magnetic_atom": -73}, "ground_state": {"method": "r²SCAN", "program": "dft", "energy_above_hull_meV_per_atom": 90, "magnetic_order": "antiferromagnetic"}, "notes_on_the_results": {"notes": ["In the calculated order, spins are opposed in all of the Mn–Mn pairs at 3.90 Å and in half at 4.64 Å. The real crystal's pattern can be another.", "It isn't an altermagnet, since a translation takes one spin's atoms to the other's, which makes the two spins' bands the same at every k-point. Of the orders that were searched, the best altermagnet lies 73 meV per Mn higher. That compares the best order of each sort on the structure and k-points of the search's rougher runs, and so leaves out what each gains by relaxing.", "The remaining notes are on the crystal's structure and ground state.", "Without a U, the gap in r²SCAN of a compound with moments on an open d shell can be several times too narrow."]}}